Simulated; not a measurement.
{"formula": "Sr2V2O7", "space_group": "Cmc2_1", "property": "relaxed structure and formation energy", "method": {"name": "r²SCAN", "program": "dft", "known_error": "On oxides and halides in our tests, it missed measured formation enthalpies by 0.07 eV per atom and volumes by 1% on average. Its competing phases and elements may have used any of our builds. Put on one zero, their energies agreed within 0.13 meV per atom in nine of ten, but about one magnetic run in fifty ended in another state."}, "notes": ["The hull is built from a list of measured and predicted phases of these elements, in the same method. Most of those were relaxed by a learned potential and then loosely by DFT, which in a few left the potential's cell as it was.", "In our tests the cohesive energies of 22 transition metals missed by 0.4 eV per atom on average, and a compound carries its elements' errors in proportion.", "A label such as Sr1 counts that element's sites, in the structure's order.", "The formation energy is relative to fcc Sr (ferromagnetic in r²SCAN, unlike the real metal; the moments lower that metal by about 8 meV per Sr atom), bcc V and O₂ molecules.", "The gap in r²SCAN is typically 20 to 30% too narrow, by our tests."], "structure": {"cell": {"a": 3.704, "b": 25.647, "c": 5.846}, "sites": [["Sr", "4a", 0, 0.0489, 0], ["Sr", "4a", 0, 0.1983, 0.3707], ["V", "4a", 0, 0.334, 0.4077], ["V", "4a", 0, 0.4333, 0.0029], ["O", "4a", 0, 0.0556, 0.5521], ["O", "4a", 0, 0.1532, 0.9677], ["O", "4a", 0, 0.2843, 0.6091], ["O", "4a", 0, 0.3005, 0.1673], ["O", "4a", 0, 0.3826, 0.8276], ["O", "4a", 0, 0.4047, 0.3032], ["O", "4a", 0, 0.4863, 0.811]], "relaxed_in": "r²SCAN", "before_relaxation": {"source": "a guess, made by putting other elements into another crystal's structure, and relaxing or resizing it with learned potentials", "space_group": "Cmc2_1", "cell": {"a": 3.826, "b": 25.689, "c": 5.71}, "sites": [["Sr", "4a", 0, 0.0507, 0], ["Sr", "4a", 0, 0.1929, 0.3628], ["V", "4a", 0, 0.3336, 0.3945], ["V", "4a", 0, 0.4351, 0.006], ["O", "4a", 0, 0.0576, 0.5437], ["O", "4a", 0, 0.1547, 0.9403], ["O", "4a", 0, 0.2867, 0.6101], ["O", "4a", 0, 0.2992, 0.1486], ["O", "4a", 0, 0.3849, 0.819], ["O", "4a", 0, 0.4058, 0.31], ["O", "4a", 0, 0.4896, 0.8211]]}}, "values": {"formation_energy_eV_per_atom": -2.942, "energy_above_hull_meV_per_atom": 92, "cohesive_energy_eV_per_atom": 5.93, "band_gap_eV": 1.68, "gap_is_direct": false, "least_direct_gap_eV": 2.31, "density_g_per_cm3": 4.65, "volume_Å3_per_atom": 12.62, "magnetic_order": "none", "dimensions_of_bonding": 3, "is_polar": true, "nearest_neighbours_Å": {"V–O": 1.65, "Sr–O": 2.44}, "neighbours": {"Sr1": "12 O (9 at 2.48 to 2.75 and 3 at 3.19 to 3.23 Å) [distorted SrO₁₂ cuboctahedron]", "Sr2": "9 O at 2.44 to 2.88 Å", "V1 and V2": "5 O at 1.65 to 1.91 Å [VO₅ square pyramid]", "O1": "2 V at 1.90 Å (155° apart) and 3 Sr (1 at 2.62, 1 at 2.70 and 1 at 3.23 Å)", "O2 and O6": "2 V at 1.90 to 1.91 Å (131 to 151° apart) and 2 Sr at 2.48 to 2.68 Å", "O3": "1 V at 1.74 Å and 3 Sr (2 at 2.44 and 1 at 2.61 Å)", "O4": "1 V at 1.65 Å and 3 Sr (2 at 2.54 and 1 at 2.88 Å)", "O5": "1 V at 1.66 Å and 4 Sr (2 at 2.79 and 2 at 3.19 Å)", "O7": "1 V at 1.76 Å and 4 Sr (2 at 2.69 and 2 at 2.75 Å)"}, "shortest_distances_of_other_pairs_Å": {"Sr–V": 3.38, "V–V": 3.48, "Sr–Sr": 3.7}, "lowest_mixture_of_other_formulas": [{"formula": "Sr3V2O8", "space_group": "R-3m", "share_of_atoms": 0.591, "formation_energy_eV_per_atom": -3.125, "structure_is_from": "the Materials Project"}, {"formula": "SrV2O6", "space_group": "Pnma", "share_of_atoms": 0.409, "formation_energy_eV_per_atom": -2.821, "structure_is_from": "the Materials Project"}], "energy_above_that_mixture_meV_per_atom": 59}, "measured": ["Measured on Sr2V2O7 (P-1): band gap 2.97 eV (powder, UV-visible absorption edge).", "Measured on Sr2V2O7 (P41): volume 14.50 Å³/atom (diffraction)."], "notes_on_the_results": {"notes": ["DFT reaches this structure both by itself and after a learned potential has taken the relaxation's first steps. No distortion of lower symmetry was looked for, except any that an order of spins or orbitals brings, so the crystal may be unstable against one.", "Through its 12 O, Sr1 shares faces with 5 Sr and 2 V, edges with 6 V, and corners with 8 Sr. Through its 9 O, Sr2 shares faces with 3 Sr, edges with 4 Sr and 3 V, and corners with 2 Sr and 4 V. Through its 5 O, V1 shares edges with 5 Sr, and corners with 2 Sr and 3 V (V–O–V 131 to 151°). Through its 5 O, V2 shares faces with 2 Sr, edges with 4 Sr, and corners with 2 Sr and 3 V (V–O–V 131 to 155°).", "The crystal lies 92 meV per atom above another structure of this formula, in space group P4_1. That structure has a formation energy of −3.033 eV per atom and 14.5 Å³ per atom, and is listed with 88 atoms in its primitive cell. On its own mesh of k-points, that structure's gap is 3.9 eV in r²SCAN. The Materials Project or the COD lists a sample in that space group.", "No moments survive from a start with parallel spins.", "The band gap is indirect, from the zone-boundary point k = (0.5, 0.5, 0) to the zone-boundary point k = (0, 1, 0). The least direct gap lies at the zone-boundary point k = (0.5, 0.5, 0). Here k is in the reciprocal axes of the conventional cell."]}, "run_times": {"relaxation_and_ground_state": ["The learned potential PET-OMat, first guess at the structure, which DFT may not use (22 atoms): 11 s on 4 vCPUs (Intel Xeon).", "r²SCAN single point, 3 runs (22 atoms): from 26 s (40 k-points, spin-polarised) to 42 s (160 k-points) on 4 vCPUs (AMD EPYC), summing to 96 s.", "r²SCAN relaxation (22 atoms, 48 k-points, 8 steps): 16 s on 16 vCPUs (AMD EPYC).", "r²SCAN relaxation (22 atoms, 20 k-points, 8 steps): 19 s on 4 vCPUs (AMD EPYC).", "r²SCAN single point with band energies (22 atoms, 48 k-points, bands at 62 k-points): 15 s on 16 vCPUs (AMD EPYC).", "r²SCAN single point with band energies (22 atoms, 48 k-points, bands at 16 k-points): 15 s on 4 vCPUs (AMD EPYC).", "Together these used 18 vCPU-minutes."]}}